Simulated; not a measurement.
{"formula": "Gd4RuCd", "space_group": "F-43m", "property": "relaxed structure and formation energy", "method": {"name": "r²SCAN", "program": "dft", "known_error": "On alloys and other crystals with few anions or none in our tests, it missed measured formation enthalpies by 0.05 eV per atom and volumes by 1.5% on average. Its competing phases and elements may have used any of our builds. Put on one zero, their energies agreed within 0.13 meV per atom in nine of ten, but about one magnetic run in fifty ended in another state."}, "notes": ["A learned potential took the relaxation's first steps, and DFT finished it. No distortion of lower symmetry was looked for, except any that an order of spins or orbitals brings, so the crystal may be unstable against one.", "The hull is built from a list of measured and predicted phases of these elements, in the same method. Most of those were relaxed by a learned potential and then loosely by DFT, which in a few left the potential's cell as it was.", "In our tests the cohesive energies of 22 transition metals missed by 0.4 eV per atom on average, and a compound carries its elements' errors in proportion.", "The states at the Fermi level are averaged over about 0.1 eV.", "A label such as Gd1 counts that element's sites, in the structure's order.", "Our list of phases has no other structure of this formula, so none was compared.", "r²SCAN can give a metal moments that are too large, or that the real one lacks, and can choose the wrong order."], "caution": "Some of these results are doubtful; see the notes after them.", "values": {"formation_energy_eV_per_atom": -0.295, "energy_above_hull_meV_per_atom": 0, "cohesive_energy_eV_per_atom": 4.2, "band_gap_eV": 0.0, "states_at_fermi_level_per_eV_per_atom": 0.71, "unenhanced_sommerfeld_coefficient_mJ_per_K2_per_mol_of_atoms": 1.68, "density_g_per_cm3": 8.69, "volume_Å3_per_atom": 26.83, "magnetic_order": "ferromagnetic", "kind_of_order_is_decided_in_this_method": false, "net_moment_μB_per_formula_unit": 30.2, "dimensions_of_bonding": 3, "is_polar": false, "nearest_neighbours_Å": {"Gd–Ru": 2.76, "Cd–Cd": 3.07, "Gd–Cd": 3.32}, "neighbours": {"Gd1": "3 Ru at 2.88 Å, 9 Gd (3 at 3.47, 3 at 3.67 and 3 at 3.72 Å) and 3 Cd at 3.51 Å", "Gd2": "2 Cd at 3.32 Å, 10 Gd (2 at 3.47, 4 at 3.62 and 4 at 3.69 Å) and 2 Ru at 3.48 Å", "Gd3": "2 Ru at 2.76 Å (149° apart), 2 Cd at 3.51 Å and 10 Gd (4 at 3.62, 2 at 3.67 and 4 at 3.70 Å)", "Ru": "9 Gd (3 at 2.76, 3 at 2.88 and 3 at 3.48 Å)", "Cd": "3 Cd at 3.07 Å and 9 Gd (3 at 3.32 and 6 at 3.51 Å) [icosahedron]"}, "lowest_mixture_of_other_formulas": [{"formula": "Gd5Ru2", "space_group": "C2/c", "share_of_atoms": 0.583, "formation_energy_eV_per_atom": -0.264, "structure_is_by_analogy": true}, {"formula": "Gd4Cd3", "space_group": "I4/mmm", "share_of_atoms": 0.292, "formation_energy_eV_per_atom": -0.324, "structure_is_by_analogy": true}, {"formula": "Gd2Cd", "space_group": "I4/mmm", "share_of_atoms": 0.125, "formation_energy_eV_per_atom": -0.269, "structure_is_from": "Alexandria"}], "energy_above_that_mixture_meV_per_atom": -13}, "structure": {"cell": {"a": 13.707}, "sites": [["Gd", "16e", 0.0959, 0.0959, 0.0959], ["Gd", "24f", 0.3099, 0, 0], ["Gd", "24g", 0.5591, 0.25, 0.25], ["Ru", "16e", 0.8873, 0.8873, 0.8873], ["Cd", "16e", 0.3292, 0.3292, 0.3292]], "relaxed_in": "r²SCAN", "before_relaxation": {"source": "a calculated one from the Open Quantum Materials Database", "space_group": "F-43m", "cell": {"a": 13.69}, "sites": [["Gd", "16e", 0.0964, 0.0964, 0.0964], ["Gd", "24f", 0.3113, 0, 0], ["Gd", "24g", 0.56, 0.25, 0.25], ["Ru", "16e", 0.8886, 0.8886, 0.8886], ["Cd", "16e", 0.3301, 0.3301, 0.3301]]}}, "notes_on_the_results": {"notes": ["The formation energy is relative to ferromagnetic hcp Gd, hcp Ru and hcp Cd.", "The relaxed crystal is itself among the listed phases, one built by analogy with a form of Y₄RuCd.", "The magnetic order is undecided, since the lowest states are too close to rank with confidence."]}, "run_times": {"relaxation_and_ground_state": ["The learned potential PET-OMat, first guess at the structure, which DFT may not use (24 atoms): 13 s on 4 vCPUs (AMD EPYC).", "r²SCAN single point (24 atoms, 16 k-points, spin-polarised): 4.0 min on 4 vCPUs (Intel Xeon).", "r²SCAN single point (24 atoms, 4×4×4 k-mesh, spin-polarised, light settings): 93 s on 16 vCPUs (Intel Xeon).", "r²SCAN relaxation, 2 runs (24 atoms, 4×4×4 k-mesh, spin-polarised, 5 steps): 44 s to 2.8 min each on 16 vCPUs.", "r²SCAN single point, 13 runs (spin-polarised): from 15 s (24 atoms, 4×4×4 k-mesh, light settings) to 2.9 min (24 atoms, 5×5×5 k-mesh) on 16 vCPUs, summing to 12 min.", "r²SCAN single point with band energies (24 atoms, 5×5×5 k-mesh, bands at 32 k-points, spin-polarised): 72 s on 16 vCPUs (AMD EPYC).", "Together these used 5.0 vCPU-hours."]}}